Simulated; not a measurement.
{"formula": "Os", "space_group": "P6_3/mmc", "property": "optical response and colour of a metal", "method": {"name": "r²SCAN", "program": "dft", "known_error": "In our tests on 21 metals, its reflectance near 633 nm missed the measured one by 4 percentage points in the median, but by 19 to 28 in copper, TiN and AuAl₂, and in an earlier test by 38 in VN."}, "notes": ["The spectrum is that of independent particles, without local fields or spin–orbit coupling. The free electrons' damping isn't calculated, but taken as 0.1 eV. The transitions between bands are smeared by 0.1 eV, and their lifetimes, which would smooth peaks and dips, are left out.", "A reflectance is a flat surface's at normal incidence, and the colour is that of its mirror reflection in daylight. They and ε are means over polarisations. The film is free-standing and has that mean ε, and the sunlight is AM1.5G. The sphere is far smaller than the wavelength, and a value for a range is a mean over photon energy. The dip is the lowest clear local minimum from 390 to 750 nm, and its place is only rough.", "The lowest plasmon is taken as the first energy at which ε₁ rises through zero with an ε₂ under 2, or under 5 if that zero is sharp. The strongest peak of energy loss can lie far higher. Over 8 eV ε₁ often grazes zero, so the plasmon can be many eV wide, and another zero could have counted. Its energy hasn't been tested against measurement."], "values": {"unscreened_plasma_energy_of_free_electrons_eV": 8.61, "least_unscreened_plasma_energy_over_polarisations_eV": 8.08, "polarisation_of_plasmon_and_onset": "along c", "lowest_plasmon_eV": 14.01, "interband_onset_eV": null, "reflectance_percent": {"450 nm": 63, "550 nm": 49, "633 nm": 51, "650 nm": 51}, "permittivity_at_633_nm": {"ε1": 11, "ε2": 10}, "dip_in_reflectance": {"wavelength_nm": 580, "reflectance_percent": 47}, "interband_ε2": {"0.5 eV": 20, "0.75 eV": 15, "1 eV": 15, "1.25 eV": 23, "1.5 eV": 18, "2 eV": 9.3, "3 eV": 55, "5 eV": 17}, "colour_CIELAB": {"L*": 76, "a*": 2, "b*": -12, "C*": 12}, "sunlight_absorbed_by_an_opaque_piece_percent": 36, "daylight_through_a_10_nm_film_percent": 22, "width_of_hyperbolic_range_eV": 0.25, "absorption_of_a_small_sphere_in_water_um2_per_um3": {"400 to 700 nm": 5.2, "700 to 1350 nm": 5.9}, "mean_interband_ε2_from_800_to_2500_nm": 18}, "structure": {"cell": {"a": 2.738, "c": 4.316}, "sites": [["Os", "2c", "1/3", "2/3", 0.25]], "relaxed_in": "r²SCAN", "starting_structure": "a measured one from the Crystallography Open Database"}, "ground_state": {"method": "r²SCAN", "program": "dft", "energy_above_hull_meV_per_atom": 0, "magnetic_order": "none"}, "notes_on_the_results": {"notes": ["The DFT code found the electrons' ground state again for the spectrum, with its own PAW datasets, at the structure that an earlier build had relaxed. The spectrum's ε₁ includes, at each photon energy, the part from the empty bands above those that are summed, and from the atoms' cores where their datasets allow that.", "The free electrons' plasma energy is 8.61 eV (8.1 across c and 9.6 along c). The plasmon is given for light polarised along c, where the crystal conducts best. That polarisation's ε₁ first rises through zero at 2.10 eV, but with an ε₂ of 12 that is too damped to count as a plasmon. The lowest zero that is sharp, or has little loss, is the plasmon at 14.01 eV.", "Up to 8 eV, the mean ε₂ of the transitions between bands has local peaks of 23 at 1.3 eV and 55 at 2.9 eV. For light polarised along c, the ε₂ of the transitions between bands is already over 1 at 0.3 eV, the lowest energy that is looked at, so no onset is given. A clear window, in which it stays under 1 just above the plasmon, is looked for only where the plasmon lies under 5 eV.", "At 633 nm, by axis, ε is 21 + 8.7i across c and −9.4 + 12i along c. Depending on the polarisation, it reflects 43% across c and 65% along c, a contrast of 22 points.", "Between 0.5 and 5 eV, a small sphere of it in water absorbs with its most prominent peak at 1.46 eV, where its cross-section for each volume is 14 μm² per μm³ and ε is −2.4 + 7.9i for the polarisation that absorbs most. By 5 eV that cross-section has risen further, to 25. The sphere's plasmon needs ε₁ near −3.5 and a small ε₂.", "From 1.64 eV to 1.89 eV the crystal is hyperbolic: ε₁ is negative for one polarisation and positive for another, and in both larger in size than ε₂. The loss matters least at 1.72 eV, where ε is 11 + 7.0i across c and −27 + 21i along c. Its lower end is set by the positive ε₁, and just beyond it ε is 6.5 + 7.0i across c. Its upper end is set by the negative ε₁, and just beyond it ε is −14 + 14i along c."]}, "run_times": {"this_property": ["r²SCAN single point with independent-particle optics (2 atoms, 2,560 k-points, 22 empty bands, k·p interpolation between the k-points): 49 s on 16 vCPUs (Intel Xeon)."]}}